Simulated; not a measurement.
{"formula": "MgNi10P3", "space_group": "Fm-3m", "property": "electric field gradients and quadrupole couplings", "method": {"name": "r²SCAN", "program": "our DFT code", "known_error": "In our tests on 74 crystals, 83 quadrupole couplings of various elements lay typically 10% from the measured ones, and within 25% four times in five, though small ones can be far off."}, "notes": ["The gradients are for atoms at rest. Vzz is the tensor's principal value of largest size. A coupling is the size of eQVzz/h, for the isotope's tabulated quadrupole moment Q (Stone, IAEA, INDC(NDS)-0833, 2021). A site's number counts its element's sites in the structure's order."], "caution": "Some of these results are doubtful; see the notes after them.", "structure": {"cell": {"a": 10.959}, "sites": [["Mg", "8c", 0.25, 0.25, 0.25], ["Ni", "32f", 0.3843, 0.3843, 0.3843], ["Ni", "48h", 0, 0.1747, 0.1747], ["P", "24e", 0.2625, 0, 0]], "relaxed_in": "r²SCAN", "starting_structure": "a calculated one from the Alexandria database"}, "values": {"sites": {"Mg": {"Vzz_1e21_V_per_m2": 0.0}, "Ni1": {"Vzz_1e21_V_per_m2": -2.81, "asymmetry": 0.0, "Vzz_axis": "along ⟨111⟩", "isotope": "61Ni", "quadrupole_coupling_size_MHz": 11.0, "highest_NQR_line_MHz": 5.51}, "Ni2": {"Vzz_1e21_V_per_m2": 3.58, "asymmetry": 0.65, "Vzz_axis": "along ⟨110⟩", "isotope": "61Ni", "quadrupole_coupling_size_MHz": 14.0, "highest_NQR_line_MHz": 7.48}, "P": {"Vzz_1e21_V_per_m2": 0.71, "asymmetry": 0.0}}}, "ground_state": {"method": "r²SCAN", "program": "our DFT code", "energy_above_hull_meV_per_atom": 39, "magnetic_order": "none"}, "notes_on_the_results": {"notes": ["By Löwdin's projections, Ni1's d orbitals hold 8.95 electrons, and dxy + dx²−y² − (dxz + dyz)/2 − dz² is −0.22, with z along the axis of Vzz; Ni2's d orbitals hold 8.94 electrons, and dxy + dx²−y² − (dxz + dyz)/2 − dz² is +0.22, with z along the axis of Vzz. These counts move charge from anions to cations, so they compare only between sites with like neighbours, and to about 0.03 electron. A positive imbalance makes Vzz more positive, but uneven p orbitals, which aren't counted, often outweigh it.", "The gradient at Ni1 and Ni2 is less sure than the known error says. In our repeats of gradients over 0.3 × 10²¹ V/m² that passed our other checks, our DFT code's and VASP's sizes differed by over a quarter at 17 of 48 sites of Ni and 12 of 44 of Ir, against 4% of all others.", "At P, a coarser mesh of k-points may change the gradient by up to a quarter, or by 0.04 × 10²¹ V/m² where it is small."]}, "run_times": {"this_property": ["Our DFT code, r²SCAN single point with electric field gradients (28 atoms, 7×7×7 k-mesh): 7 s on 16 vCPUs (AMD EPYC).", "Our DFT code, r²SCAN single point with electric field gradients (28 atoms, 6×6×6 k-mesh): 16 s on 4 vCPUs (AMD EPYC).", "Our DFT code, r²SCAN single point (28 atoms, 7×7×7 k-mesh): 15 s on 16 vCPUs (Intel Xeon).", "Together these used 6.9 vCPU-minutes."]}}